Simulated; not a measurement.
{"formula": "Y3RhPt2AlSn2", "space_group": "Amm2", "property": "electric field gradients and quadrupole couplings", "method": {"name": "r²SCAN", "program": "dft", "known_error": "These runs use's own PAW data, which differ from the ground state's."}, "notes": ["The gradients are for atoms at rest. Vzz is the tensor's principal value of largest size. A coupling is the size of eQVzz/h, for the isotope's tabulated quadrupole moment Q (Stone, IAEA, INDC(NDS)-0833, 2021). A site's number counts its element's sites in the structure's order.", "Spin–orbit coupling is left out, which can move the gradients at and beside Pt and Sn. In our tests it moved some heavy elements' by next to nothing, and Bi's in Bi₂Se₃ by over half.", "At Y1, Y2, Rh, Al and Sn, a coarser mesh of k-points may change the gradient by up to a quarter, or by 0.04 × 10²¹ V/m² where it is small.", "We haven't compared a gradient at Pt with measurement, so the known error doesn't cover it."], "structure": {"cell": {"a": 3.831, "b": 13.119, "c": 7.442}, "sites": [["Y", "2a", 0, 0, 0], ["Y", "4d", 0, 0.2011, 0.3769], ["Rh", "2a", 0, 0, 0.5691], ["Pt", "4e", 0.5, 0.1616, 0.0913], ["Al", "2b", 0.5, 0, 0.3318], ["Sn", "4e", 0.5, 0.1271, 0.7076]], "relaxed_in": "r²SCAN", "starting_structure": "a calculated one from the Open Quantum Materials Database"}, "values": {"sites": {"Y1": {"Vzz_1e21_V_per_m2": 4.08, "asymmetry": 0.6}, "Y2": {"Vzz_1e21_V_per_m2": 2.32, "asymmetry": 0.2}, "Rh": {"Vzz_1e21_V_per_m2": 7.17, "asymmetry": 0.6}, "Pt": {"Vzz_1e21_V_per_m2": 43.7, "asymmetry": 0.27, "Vzz_axis": "along a"}, "Al": {"Vzz_1e21_V_per_m2": -0.49, "asymmetry": 0.6, "isotope": "27Al", "quadrupole_coupling_size_MHz": 1.73, "highest_NQR_line_MHz": 0.489}, "Sn": {"Vzz_1e21_V_per_m2": -4.97, "asymmetry": 0.51}}}, "ground_state": {"method": "r²SCAN", "program": "dft", "energy_above_hull_meV_per_atom": 25, "magnetic_order": "none"}, "notes_on_the_results": {"notes": ["By Löwdin's projections in the DFT code, Pt's d orbitals hold 9.03 electrons, and dxy + dx²−y² − (dxz + dyz)/2 − dz² is −0.01, with z along the axis of Vzz. These counts move charge from anions to cations, so they compare only between sites with like neighbours, and to about 0.03 electron. A positive imbalance makes Vzz more positive, but uneven p orbitals, which aren't counted, often outweigh it.", "The gradient at Pt is what is left of large parts that cancel."]}, "run_times": {"this_property": ["r²SCAN single point with electric field gradients (9 atoms, 2,112 k-points): 4.6 min on 4 vCPUs (Intel Xeon).", "r²SCAN single point with electric field gradients on a coarser k-mesh as a check (9 atoms, 1,040 k-points): 64 s on 4 vCPUs (Intel Xeon).", "r²SCAN single point (9 atoms, 480 k-points): 43 s on 4 vCPUs (AMD EPYC).", "Together these used 25 vCPU-minutes."]}}